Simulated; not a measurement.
{"series": "Al0.75Sc0.25N with n B on cation sites, in a cell of 48 formula units, as a film at +2% strain", "what_changes": "the number n", "about": "These values are gathered from the members' own records, and the series may have further members that aren't given here. A pair of members is compared in the methods that have both. The methods disagree on it if two put it in opposite orders, each by more than any stated margin, and it's otherwise too close to tell if one is within that margin. Signs are counted likewise. A percentage is null where the mean size is within the margin. Agreement between methods doesn't show that they're right.", "quantities": [{"quantity": "the wurtzite phase's gap, in eV", "methods_and_checks": ["DFT, from structures that the learned potential PET-MAD proposed. Each semilocal functional has its own relaxations, and any other method is a single point on those of r²SCAN+rVV10. A film is a bulk cell, strained from its own composition's stress-free wurtzite phase. The gap counts a defect's level. The nearest checks against measurements follow. The HSE06 gap, against AlScN, AlBN, AlYN and ZnMgO films: 12% off on 13 values (mark 10%); the changes are 39% off; 7 of 8 go the right way. This missed our marks."], "members": [{"member": "n = 0 (Al36Sc12N48)", "r²SCAN+rVV10": 3.48, "r²SCAN": 3.53, "PBEsol": 2.97, "LDA": 2.91, "HSE06": 4.36}, {"member": "n = 4 (Al32Sc12B4N48)", "r²SCAN+rVV10": 2.34, "r²SCAN": 2.37, "PBEsol": 1.97, "LDA": 1.92, "HSE06": 3.18}], "agreement": {"margin": 0.03, "all methods": {"on_each_member's_sign": {"agree": 2, "disagree": 0}, "on_each_pair's_order": {"agree": 1, "disagree": 0}}, "r²SCAN against r²SCAN+rVV10": {"on_each_member's_sign": {"agree": 2, "disagree": 0}, "on_each_pair's_order": {"agree": 1, "disagree": 0}, "mean_difference": 0.04, "mean_absolute_difference_as_percent_of_the_mean_size": 1.4, "mean_absolute_difference_in_changes_between_members_as_percent_of_their_mean_size": 1.8}, "PBEsol against r²SCAN+rVV10": {"on_each_member's_sign": {"agree": 2, "disagree": 0}, "on_each_pair's_order": {"agree": 1, "disagree": 0}, "mean_difference": -0.44, "mean_absolute_difference_as_percent_of_the_mean_size": 15.1, "mean_absolute_difference_in_changes_between_members_as_percent_of_their_mean_size": 12.3}, "LDA against r²SCAN+rVV10": {"on_each_member's_sign": {"agree": 2, "disagree": 0}, "on_each_pair's_order": {"agree": 1, "disagree": 0}, "mean_difference": -0.495, "mean_absolute_difference_as_percent_of_the_mean_size": 17.0, "mean_absolute_difference_in_changes_between_members_as_percent_of_their_mean_size": 13.2}, "HSE06 against r²SCAN+rVV10": {"on_each_member's_sign": {"agree": 2, "disagree": 0}, "on_each_pair's_order": {"agree": 1, "disagree": 0}, "mean_difference": 0.86, "mean_absolute_difference_as_percent_of_the_mean_size": 29.6, "mean_absolute_difference_in_changes_between_members_as_percent_of_their_mean_size": 3.5}}}, {"quantity": "the barrier to uniform reversal by the layered hexagonal structure, in meV per formula unit", "methods_and_checks": ["DFT, from structures that the learned potential PET-MAD proposed. Each semilocal functional has its own relaxations, and any other method is a single point on those of r²SCAN+rVV10. A film is a bulk cell, strained from its own composition's stress-free wurtzite phase. A barrier is its top over the starting state, so it leaves out the larger climb from any lower structure on the way. Barriers have no measured values. The nearest checks against measurements follow, for r²SCAN+rVV10. The steepest slope of a uniform reversal's energy against its polarisation, in stress-free cells, against alloy films' coercive fields: 4.0 times as large on 9 values (mark 50%). This missed our marks. In clamped AlScN it's 6 times. Films switch by nuclei and moving walls. That slope's relative changes, against those of coercive fields: the changes are 39% off; 12 of 14 go the right way. This met our marks."], "members": [{"member": "n = 0 (Al36Sc12N48)", "r²SCAN+rVV10": 155.3, "r²SCAN": 165.6, "PBEsol": 118.8, "LDA": 111.6, "HSE06": 154.7}, {"member": "n = 4 (Al32Sc12B4N48)", "r²SCAN+rVV10": 141.7, "r²SCAN": 152.3, "PBEsol": 108.9, "LDA": 102.1, "HSE06": 144.4}], "agreement": {"margin": 2.0, "all methods": {"on_each_member's_sign": {"agree": 2, "disagree": 0}, "on_each_pair's_order": {"agree": 1, "disagree": 0}}, "r²SCAN against r²SCAN+rVV10": {"on_each_member's_sign": {"agree": 2, "disagree": 0}, "on_each_pair's_order": {"agree": 1, "disagree": 0}, "mean_difference": 10.5, "mean_absolute_difference_as_percent_of_the_mean_size": 7.0, "mean_absolute_difference_in_changes_between_members_as_percent_of_their_mean_size": 2.2}, "PBEsol against r²SCAN+rVV10": {"on_each_member's_sign": {"agree": 2, "disagree": 0}, "on_each_pair's_order": {"agree": 1, "disagree": 0}, "mean_difference": -34.6, "mean_absolute_difference_as_percent_of_the_mean_size": 23.3, "mean_absolute_difference_in_changes_between_members_as_percent_of_their_mean_size": 27.2}, "LDA against r²SCAN+rVV10": {"on_each_member's_sign": {"agree": 2, "disagree": 0}, "on_each_pair's_order": {"agree": 1, "disagree": 0}, "mean_difference": -41.7, "mean_absolute_difference_as_percent_of_the_mean_size": 28.0, "mean_absolute_difference_in_changes_between_members_as_percent_of_their_mean_size": 30.1}, "HSE06 against r²SCAN+rVV10": {"on_each_member's_sign": {"agree": 2, "disagree": 0}, "on_each_pair's_order": {"agree": 1, "disagree": 0}, "mean_difference": 1.05, "mean_absolute_difference_as_percent_of_the_mean_size": 1.1, "mean_absolute_difference_in_changes_between_members_as_percent_of_their_mean_size": 24.3}}}, {"quantity": "the barrier on the lowest free path found, in meV per formula unit", "methods_and_checks": ["DFT, from structures that the learned potential PET-MAD proposed. Each semilocal functional has its own relaxations, and any other method is a single point on those of r²SCAN+rVV10. A film is a bulk cell, strained from its own composition's stress-free wurtzite phase. A barrier is its top over the starting state, so it leaves out the larger climb from any lower structure on the way. On a free path the rows of atoms needn't reverse in step, so its barrier depends on the cell's size. The main method is r²SCAN+rVV10. The other methods have only the saddle that is highest in the main one. Barriers have no measured values. The nearest checks against measurements follow, for r²SCAN+rVV10. The steepest slope of a uniform reversal's energy against its polarisation, in stress-free cells, against alloy films' coercive fields: 4.0 times as large on 9 values (mark 50%). This missed our marks. In clamped AlScN it's 6 times. Films switch by nuclei and moving walls. That slope's relative changes, against those of coercive fields: the changes are 39% off; 12 of 14 go the right way. This met our marks."], "members": [{"member": "n = 0 (Al36Sc12N48)", "r²SCAN+rVV10": 64.4, "r²SCAN": 63.3, "PBEsol": 60.0, "LDA": 61.0, "HSE06": 62.5}, {"member": "n = 4 (Al32Sc12B4N48)", "r²SCAN+rVV10": 55.0, "r²SCAN": 55.4, "PBEsol": 44.0, "LDA": 38.4, "HSE06": 54.3}], "agreement": {"margin": 2.0, "all methods": {"on_each_member's_sign": {"agree": 2, "disagree": 0}, "on_each_pair's_order": {"agree": 1, "disagree": 0}}, "r²SCAN against r²SCAN+rVV10": {"on_each_member's_sign": {"agree": 2, "disagree": 0}, "on_each_pair's_order": {"agree": 1, "disagree": 0}, "mean_difference": -0.35, "mean_absolute_difference_as_percent_of_the_mean_size": 1.3, "mean_absolute_difference_in_changes_between_members_as_percent_of_their_mean_size": 16.0}, "PBEsol against r²SCAN+rVV10": {"on_each_member's_sign": {"agree": 2, "disagree": 0}, "on_each_pair's_order": {"agree": 1, "disagree": 0}, "mean_difference": -7.7, "mean_absolute_difference_as_percent_of_the_mean_size": 12.9, "mean_absolute_difference_in_changes_between_members_as_percent_of_their_mean_size": 70.2}, "LDA against r²SCAN+rVV10": {"on_each_member's_sign": {"agree": 2, "disagree": 0}, "on_each_pair's_order": {"agree": 1, "disagree": 0}, "mean_difference": -10.0, "mean_absolute_difference_as_percent_of_the_mean_size": 16.8, "mean_absolute_difference_in_changes_between_members_as_percent_of_their_mean_size": 140.4}, "HSE06 against r²SCAN+rVV10": {"on_each_member's_sign": {"agree": 2, "disagree": 0}, "on_each_pair's_order": {"agree": 1, "disagree": 0}, "mean_difference": -1.3, "mean_absolute_difference_as_percent_of_the_mean_size": 2.2, "mean_absolute_difference_in_changes_between_members_as_percent_of_their_mean_size": 12.8}}}, {"quantity": "the polarisation that reverses by the layered hexagonal structure, in μC/cm²", "methods_and_checks": ["DFT, from structures that the learned potential PET-MAD proposed. Each semilocal functional has its own relaxations, and any other method is a single point on those of r²SCAN+rVV10. A film is a bulk cell, strained from its own composition's stress-free wurtzite phase. The nearest checks against measurements follow, for r²SCAN+rVV10. The polarisation, against the remanent one of AlScN, AlBN, AlYN, AlGdN, GaScN and ZnMgO films: 7% off on 15 values (mark 10%); the changes are 37% off; 6 of 6 go the right way. This met our marks."], "members": [{"member": "n = 0 (Al36Sc12N48)", "r²SCAN+rVV10": 103.9, "r²SCAN": 104.8, "PBEsol": 101.3, "LDA": 101.5}, {"member": "n = 4 (Al32Sc12B4N48)", "r²SCAN+rVV10": 110.0, "r²SCAN": 110.7, "PBEsol": 107.8, "LDA": 108.2}], "agreement": {"margin": 0.3, "all methods": {"on_each_member's_sign": {"agree": 2, "disagree": 0}, "on_each_pair's_order": {"agree": 1, "disagree": 0}}, "r²SCAN against r²SCAN+rVV10": {"on_each_member's_sign": {"agree": 2, "disagree": 0}, "on_each_pair's_order": {"agree": 1, "disagree": 0}, "mean_difference": 0.8, "mean_absolute_difference_as_percent_of_the_mean_size": 0.7, "mean_absolute_difference_in_changes_between_members_as_percent_of_their_mean_size": 3.3}, "PBEsol against r²SCAN+rVV10": {"on_each_member's_sign": {"agree": 2, "disagree": 0}, "on_each_pair's_order": {"agree": 1, "disagree": 0}, "mean_difference": -2.4, "mean_absolute_difference_as_percent_of_the_mean_size": 2.2, "mean_absolute_difference_in_changes_between_members_as_percent_of_their_mean_size": 6.6}, "LDA against r²SCAN+rVV10": {"on_each_member's_sign": {"agree": 2, "disagree": 0}, "on_each_pair's_order": {"agree": 1, "disagree": 0}, "mean_difference": -2.1, "mean_absolute_difference_as_percent_of_the_mean_size": 2.0, "mean_absolute_difference_in_changes_between_members_as_percent_of_their_mean_size": 9.8}}}]}